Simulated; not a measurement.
{"material": "amorphous Si₂N₂O", "defect": "interstitial F", "method": "These results are calculated by density functional theory, in the hybrid HSE06 unless a key names another functional. The film is modelled by 6 periodic cells, with no surface, which were chosen from 32 for a low energy, a wide gap and few dangling bonds. First the learned potential PET-MAD-S 1.6 quenched 1 from the melt at about 60 K/ps, with springs to keep hot anions from pairing; learned NEP potentials quenched 5 from the melt at about 4 K/ps and a chosen density, with springs against gas molecules, and the learned PET-MAD-S 1.6 annealed those. r²SCAN then aged each by keeping whichever of over 100 local disturbances lowered it, and r²SCAN+rVV10 relaxed it to zero stress. Plain r²SCAN then relaxed its atoms once more. Each site is a random hollow of a cell. The film only relaxes about the defect, and isn't melted or annealed with it, so an impurity that was there during growth may be bonded otherwise. The search can move the defect by a bond or more, and to another place at each charge. Our plane-wave PAW DFT code relaxed each charge at fixed volume and spin, first in r²SCAN (500 eV) from distorted starts and from the neighbouring charges' structures, and then in HSE06 (450 eV) from the best of those, at the k-point (¼, ¼, ¼), with Γ too for the band edges. Spin–orbit coupling and zero-point motion are left out. Charged cells have Kumagai and Oba's correction, and vertical levels that of Gake et al., both in our own code, with the film's dielectric constants from perturbation theory in r²SCAN, at Γ in one to three of its cells.", "known_error": "In our tests, mostly on vacancies, H and main-group guests in oxides and nitrides, a site's thermodynamic level in HSE06 moved by 0.05 eV in VASP at the same structures (root mean square), by 0.2 in a cell four times as large, and by 0.2 with 60% more starts, which moved a mean of six sites by 0.1. Most hardly moved, and a few by 1 eV or more. Those starts moved HSE06's vertical levels by 0.4 eV, and formation energies in both HSE06 and r²SCAN by 0.2, apart from two sites in Si₃N₄. Where we compared them, HSE06's gaps of such cells lay from about 1.5 eV under measured ones (SiO₂ and AlN) to about 1 over (Nb₂O₅), so whether a level near an edge is in a real film's gap isn't settled.", "check_against_measurements": "We found no measured level of an identified defect in an amorphous nitride. In HSE06, eleven vertical levels in amorphous oxides were 0.9 eV from measured absorption, photoemission and detrapping energies (root mean square), which misses our bar of 0.6, though an absorption also has the attraction that these leave out. The error in a change was 1.2 eV, against 2.1 for predicting none. HSE06's thermodynamic levels in two silicate glasses failed against redox potentials in melts: under 80% of pairs were in order, and changes were worse than predicting none. A melt compensates each charge and these cells don't, and the errors follow the defect's charge, by about 1 eV for each unit.", "definitions": "A level is the Fermi level at which two relaxed charges are equal in energy, whatever barrier lies between them. A vertical level keeps the atoms of its first charge, and has no attraction between electron and hole. Each method's edges are its own highest filled and lowest empty levels of the same cell with nothing added. They can be tail states, and they and the film's own traps can lie on the miscoordinated atoms that a fast quench leaves. U is the level at which a charge gains an electron less that at which it loses one. It is given only at sites where every carrier is on or beside the defect, so its mean needn't be the difference of the mean levels. A carrier counts as spread if under about half of it lies in a sphere of 15 atoms' volume. So small a cell can't hold a shallow, hydrogen-like state. A state with no unpaired electron is spin-restricted. Each method has its own state of each charge, which is the lowest that it found, except that one with a spread carrier has to be 0.7 eV lower to count, and one with a carrier trapped elsewhere 0.5 eV. Charges that weren't tried can be lower, as the film itself can trap further carriers. A bond is any contact within 0.45 Å of the covalent radii's sum that no third atom bridges at over 80°. Formation energies have the Fermi level at the method's own valence edge, and exchange atoms with F₂ molecules. They leave out what the glass itself gained, where undoing the defect shows a gain. An atom's spin or share is that in its Voronoi cell.", "charges_tried": ["0", "−1"], "site": "6 of 6", "place_angstrom": [4.72, 4.37, 10.21], "the_host_cells_atoms_by_number_of_bonds_in_r2scan": {"N": {"3": 44}, "O": {"2": 20, "3": 2}, "Si": {"4": 42, "5": 2}}, "structure_before_relaxing_made_from_the_r2scan_host": {"lattice_angstrom": [[10.602, 0.083, -0.054], [0.084, 11.062, -0.032], [-0.054, -0.032, 10.816]], "positions_angstrom": {"N1": [1.18, 4.73, 6.43], "N2": [1.58, 5.72, 3.87], "N3": [7.95, 3.45, 2.6], "N4": [6.39, 2.63, 0.89], "N5": [0.71, 10.54, 4.69], "N6": [7.68, 6.04, 6.36], "N7": [5.09, 1.87, 3.32], "N8": [0.5, 0.35, 10.41], "N9": [1.75, 10.67, 7.6], "N10": [3.73, 3.99, 5.15], "N11": [10.57, 3.55, 3.62], "N12": [10.17, 7.51, 6.52], "N13": [0.47, 1.92, 6.33], "N14": [1.13, 6.64, 10.46], "N15": [5.77, 1.3, 9.47], "N16": [9.42, 2.08, 1.14], "N17": [5.32, 9.5, 9.59], "N18": [10.58, 5.58, 1.64], "N19": [3.13, 9.51, 5.32], "N20": [6.38, 7.42, 2.72], "N21": [7.07, 0.59, 7.64], "N22": [2.62, 10.17, 10.61], "N23": [6.09, 7.38, 8.45], "N24": [8.04, 8.15, 4.47], "N25": [5.72, 9.97, 3.44], "N26": [0.22, 8.9, 9.09], "N27": [7.38, 8.5, 0.16], "N28": [8.34, 10.9, 10.56], "N29": [8.08, 9.09, 7.98], "N30": [3.73, 8.57, 7.42], "N31": [8.54, 4.3, 10.58], "N32": [3.04, 10.73, 2.77], "N33": [9.77, 10.49, 6.89], "N34": [2.86, 6.34, 1.61], "N35": [1.71, 4.02, 0.22], "N36": [4.87, 0.29, 1.04], "N37": [4.46, 8.61, 1.33], "N38": [9.27, 6.07, 4.09], "N39": [8.59, 10.11, 2.65], "N40": [3.58, 7.42, 9.87], "N41": [3.68, 2.65, 10.72], "N42": [8.71, 1.93, 9.42], "N43": [9.44, 1.37, 3.97], "N44": [8.12, 6.32, 1.61], "O45": [0.46, 10.69, 2.09], "O46": [4.87, 2.58, 7.28], "O47": [5.35, 7.4, 5.78], "O48": [2.03, 2.79, 8.4], "O49": [5.41, 4.29, 3.02], "O50": [7.57, 10.56, 5.29], "O51": [3.0, 5.02, 9.05], "O52": [4.33, 0.14, 7.2], "O53": [5.16, 5.25, 7.16], "O54": [7.67, 3.92, 7.96], "O55": [6.46, 3.69, 5.6], "O56": [5.51, 6.3, 0.45], "O57": [1.63, 7.01, 8.02], "O58": [2.65, 6.65, 5.86], "O59": [9.03, 3.58, 5.77], "O60": [1.61, 8.43, 3.27], "O61": [1.81, 1.58, 1.53], "O62": [2.93, 3.52, 2.62], "O63": [3.9, 7.56, 3.81], "O64": [10.26, 3.92, 8.35], "O65": [10.0, 8.79, 0.72], "O66": [9.3, 6.73, 10.06], "Si67": [0.99, 6.46, 6.71], "Si68": [0.83, 3.27, 7.41], "Si69": [1.46, 5.56, 0.87], "Si70": [4.6, 0.22, 2.77], "Si71": [0.49, 0.11, 6.39], "Si72": [4.19, 3.35, 3.59], "Si73": [10.58, 5.25, 3.33], "Si74": [7.97, 6.9, 3.22], "Si75": [5.02, 3.87, 6.34], "Si76": [5.09, 8.48, 2.91], "Si77": [1.33, 10.3, 9.33], "Si78": [4.08, 7.1, 0.64], "Si79": [2.56, 2.9, 1.18], "Si80": [10.09, 2.6, 5.0], "Si81": [8.82, 3.58, 9.04], "Si82": [7.42, 0.81, 9.34], "Si83": [8.55, 9.61, 0.88], "Si84": [2.66, 3.58, 9.68], "Si85": [7.76, 4.31, 6.38], "Si86": [2.15, 9.88, 3.95], "Si87": [10.47, 7.86, 10.28], "Si88": [4.6, 8.18, 8.77], "Si89": [8.03, 3.11, 0.84], "Si90": [3.24, 10.12, 6.94], "Si91": [9.8, 8.94, 7.67], "Si92": [5.43, 1.14, 7.81], "Si93": [4.38, 9.95, 0.17], "Si94": [2.38, 5.04, 5.22], "Si95": [8.05, 10.49, 6.83], "Si96": [1.72, 11.09, 1.07], "Si97": [9.41, 2.57, 2.75], "Si98": [3.81, 7.97, 5.78], "Si99": [6.9, 8.67, 9.28], "Si100": [6.31, 2.99, 2.57], "Si101": [2.34, 6.48, 9.31], "Si102": [8.84, 7.02, 5.48], "Si103": [10.1, 10.91, 3.35], "Si104": [6.14, 6.57, 6.96], "Si105": [2.43, 7.05, 3.11], "Si106": [5.16, 1.74, 0.12], "Si107": [7.42, 9.69, 3.92], "Si108": [9.22, 5.72, 0.52], "Si109": [6.75, 7.16, 1.07], "Si110": [9.57, 1.02, 10.62], "F111": [4.72, 4.37, 10.21]}}, "gap_in_hse06_ev": 4.62, "gap_in_r2scan_ev": 3.67, "levels": [{"charges": "0/−1", "above_valence_edge_in_hse06_ev": 0.79, "below_conduction_edge_in_hse06_ev": 3.83, "above_valence_edge_in_r2scan_ev": 0.29, "notes_on_hse06": ["Here the spin changes on the atoms beside the F, and hardly on the F itself."]}], "vertical_levels": [{"from_charge": "0", "to_charge": "−1", "above_valence_edge_in_hse06_ev": 2.03, "below_conduction_edge_in_hse06_ev": 2.59}], "states_in_hse06": [{"charge": "0", "unpaired_electrons": 1, "carriers": "on or beside the defect", "lowest_of_the_charges_tried_at_fermi_levels": "below 0.79 eV", "formation_energy_in_hse06_ev": -1.18, "formation_energy_in_r2scan_ev": -1.56, "bonds_of_the_added_F": "Si at 1.61 Å", "atoms_with_most_spin": [{"atom": "N41", "spin": 0.72, "from_the_added_atom_angstrom": 2.3, "bonds": "Si at 1.73, Si at 1.73, Si at 2.04 Å"}], "other_minima": [{"uncorrected_energy_over_this_in_hse06_ev": -0.49, "unpaired_electrons": 1, "carriers": "some trapped elsewhere in the film"}], "unpaired_electrons_tried_in_either_method": [1], "starts": {"HSE06": 2, "r²SCAN": 14}, "largest_force_ev_per_angstrom": 0.04, "relaxed_positions_of_atoms_that_moved_over_0.15_angstrom": {"N35": [2.03, 4.13, 0.2], "N41": [3.6, 2.34, 10.85], "O51": [2.48, 5.12, 8.77], "O57": [1.57, 7.26, 7.97], "O61": [1.64, 1.63, 1.52], "Si84": [2.86, 3.72, 9.54], "Si101": [2.21, 6.61, 9.26], "F111": [4.44, 3.98, 9.48]}}, {"charge": "−1", "unpaired_electrons": 0, "lowest_of_the_charges_tried_at_fermi_levels": "above 0.79 eV", "formation_energy_in_hse06_ev": -0.39, "formation_energy_in_r2scan_ev": -1.27, "correction_included_in_hse06_ev": 0.21, "bonds_of_the_added_F": "Si at 1.62 Å", "unpaired_electrons_tried_in_either_method": [0], "starts": {"HSE06": 1, "r²SCAN": 10}, "largest_force_ev_per_angstrom": 0.019, "relaxed_positions_of_atoms_that_moved_over_0.15_angstrom": {"N35": [1.95, 4.12, 0.18], "N41": [3.56, 2.37, 10.77], "O46": [4.93, 2.52, 7.15], "O48": [2.18, 2.76, 8.38], "O51": [2.47, 5.08, 8.8], "O57": [1.57, 7.23, 7.99], "O61": [1.6, 1.64, 1.57], "Si84": [2.95, 3.66, 9.61], "Si101": [2.21, 6.56, 9.27], "F111": [4.5, 4.06, 9.34]}}]}